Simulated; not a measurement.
{"formula": "EuVO3Cl", "space_group": "P2_1/c", "property": "relaxed structure and formation energy", "method": {"name": "r²SCAN", "program": "dft", "known_error": "On oxides and halides in our tests, it missed measured formation enthalpies by 0.07 eV per atom and volumes by 1% on average. Its competing phases and elements may have used any of our builds. Put on one zero, their energies agreed within 0.13 meV per atom in nine of ten, but about one magnetic run in fifty ended in another state."}, "notes": ["A learned potential took the relaxation's first steps, and DFT finished it. No distortion of lower symmetry was looked for, except any that an order of spins or orbitals brings, so the crystal may be unstable against one.", "The hull is built from a list of measured and predicted phases of these elements, in the same method. Most of those were relaxed by a learned potential and then loosely by DFT, which in a few left the potential's cell as it was.", "In our tests the cohesive energies of 22 transition metals missed by 0.4 eV per atom on average, and a compound carries its elements' errors in proportion.", "The states at the Fermi level are averaged over about 0.1 eV.", "A label such as O1 counts that element's sites, in the structure's order.", "r²SCAN can make the volume of a compound of divalent Eu 5% too small.", "r²SCAN can give a metal moments that are too large, or that the real one lacks, and can choose the wrong order."], "caution": "Some of these results are doubtful; see the notes after them.", "values": {"formation_energy_eV_per_atom": -2.871, "energy_above_hull_meV_per_atom": 0, "cohesive_energy_eV_per_atom": 5.65, "band_gap_eV": 0.0, "states_at_fermi_level_per_eV_per_atom": 0.83, "unenhanced_sommerfeld_coefficient_mJ_per_K2_per_mol_of_atoms": 1.95, "density_g_per_cm3": 5.33, "volume_Å3_per_atom": 14.87, "magnetic_order": "ferromagnetic", "kind_of_order_is_decided_in_this_method": false, "net_moment_μB_per_formula_unit": 7.0, "dimensions_of_bonding": 3, "is_polar": false, "nearest_neighbours_Å": {"V–O": 1.64, "Eu–O": 2.45, "Eu–Cl": 2.91}, "neighbours": {"Eu": "5 O at 2.45 to 2.65 Å and 4 Cl at 2.91 to 3.12 Å [1 more O at 3.45 Å]", "V": "5 O (1 at 1.64, 2 at 1.86 and 2 at 1.91 Å) [VO₅ square pyramid]", "O1": "2 V at 1.91 Å (101° apart) and 2 Eu at 2.50 and 2.61 Å", "O2": "1 V at 1.64 Å and 2 Eu at 2.49 and 2.65 Å", "O3": "2 V at 1.86 Å (96° apart) and 1 Eu at 2.45 Å", "Cl": "4 Eu at 2.91 to 3.12 Å"}, "shortest_distances_of_other_pairs_Å": {"V–V": 2.77, "Eu–V": 3.43}, "lowest_mixture_of_other_formulas": [{"formula": "EuVO4", "space_group": "I4_1/amd", "share_of_atoms": 0.538, "formation_energy_eV_per_atom": -2.981, "structure_is_from": "the Materials Project"}, {"formula": "Eu6Cl13", "space_group": "C2/c", "share_of_atoms": 0.244, "formation_energy_eV_per_atom": -2.754, "structure_is_by_analogy": true}, {"formula": "V6O11", "space_group": "P-1", "share_of_atoms": 0.218, "formation_energy_eV_per_atom": -2.664, "structure_is_from": "the Materials Project"}], "energy_above_that_mixture_meV_per_atom": -15}, "structure": {"cell": {"a": 5.267, "b": 6.724, "c": 10.171, "beta": 97.75}, "sites": [["Eu", "4e", 0.1865, 0.1098, 0.3143], ["V", "4e", 0.2511, 0.5668, 0.4666], ["O", "4e", 0.0332, 0.5967, 0.6012], ["O", "4e", 0.2019, 0.7446, 0.3555], ["O", "4e", 0.4679, 0.1203, 0.9069], ["Cl", "4e", 0.2812, 0.0607, 0.6109]], "relaxed_in": "r²SCAN", "before_relaxation": {"source": "a guess, made by putting other elements into another crystal's structure, and relaxing or resizing it with learned potentials", "space_group": "Pnma", "cell": {"a": 9.901, "b": 5.254, "c": 6.692}, "sites": [["Eu", "4c", 0.195, 0.25, 0.1074], ["V", "4c", 0.0356, 0.25, 0.571], ["O", "4c", 0.1426, 0.25, 0.7592], ["O", "8d", 0.105, 0.503, 0.4008], ["Cl", "4c", 0.3948, 0.25, 0.4404]]}}, "notes_on_the_results": {"notes": ["The crystal's relaxation began in space group Pnma with 24 atoms in the primitive cell, and didn't keep that symmetry.", "Through its 5 O and 4 Cl, Eu shares faces with 2 Eu, edges with 2 Eu and 2 V, and corners with 6 Eu and 4 V. Through its 5 O, V shares edges with 2 Eu and 2 V, and corners with 4 Eu.", "The formation energy is relative to distorted bcc Eu (antiferromagnetic in r²SCAN), bcc V, O₂ molecules and Cl₂ molecules.", "Another structure of this formula, one built by analogy with a form of SrVO₃Cl, in space group Pnma, lies 4 meV per atom above the crystal, which counts as a tie, and its volume is about 2% smaller.", "The magnetic order is undecided, since the lowest states are too close to rank with confidence.", "Any gap is under 0.05 eV, as the valence and conduction bands touch or nearly do. r²SCAN puts europium's filled 4f states too high, which often closes a gap, and then makes its magnetic order unreliable. In that functional the crystal's electrons nearly fill whole bands, so the real one may well be a semiconductor."]}, "run_times": {"relaxation_and_ground_state": ["The learned potential PET-OMat, first guess at the structure, which DFT may not use (24 atoms): 11 s on 4 vCPUs (AMD EPYC).", "r²SCAN single point (24 atoms, 36 k-points, spin-polarised): 67 s on 4 vCPUs (Intel Xeon).", "r²SCAN single point, 62 runs (spin-polarised): from 15 s (24 atoms, 80 k-points, light settings) to 5.5 min (48 atoms, 144 k-points) on 16 vCPUs (Intel Xeon), summing to 59 min.", "r²SCAN relaxation, 10 runs (spin-polarised): from 37 s (24 atoms, 108 k-points, 6 steps) to 5.2 min (24 atoms, 120 k-points, 12 steps) on 16 vCPUs (Intel Xeon), summing to 29 min.", "r²SCAN single point, 2 runs (24 atoms, 80 k-points, spin-polarised, light settings): 7.4 to 13 min each on 16 vCPUs (Intel Xeon).", "r²SCAN single point with band energies, 2 runs (24 atoms, 240 k-points, spin-polarised): 81 s (bands at 203 k-points) and 1.9 min (bands at 5 k-points) on 16 vCPUs (Intel Xeon).", "Together these used 30 vCPU-hours."]}}